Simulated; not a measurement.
{"formula": "Al3O3N", "space_group": "R-3m", "property": "large polarons", "method": {"name": "r²SCAN, by Fröhlich's model and Feynman's solution of it, from the band masses, the Born charges and the vibrations at Γ", "program": "dft", "known_error": "In our tests on six simple semiconductors and halides, the electrons' coupling lay within 20% of the value that follows from measurements in five (listed by Devreese, arXiv:cond-mat/0004497) and was half of it in CuCl (whose measured phonon we took from memory), and holes, edges of d or f bands and compounds of Pb, Bi or Po weren't tested."}, "notes": ["Masses are in electron masses, at the polar phonons' energy from each band edge, and α is the Fröhlich coupling. The model leaves out short-range forces, which can trap a carrier whatever its α.", "The remaining notes are on the crystal's structure and ground state.", "The gap in r²SCAN is typically 20 to 30% too narrow, by our tests."], "caution": "Some of these results are doubtful; see the notes after them.", "values": {"electron_frohlich_coupling": 1.41, "electron_polaron_binding_meV": 149, "electron_polaron_mass_m_e": 0.51, "hole_frohlich_coupling": 3.19, "hole_polaron_binding_meV": 344, "hole_polaron_mass_m_e": 3.9, "mean_longitudinal_polar_phonon_meV": 103}, "structure": {"cell": {"a": 5.617, "c": 13.954}, "sites": [["Al", "3a", 0, 0, 0], ["Al", "6c", 0, 0, 0.3675], ["Al", "9d", 0.5, 0, 0.5], ["O", "18h", 0.1579, 0.8421, 0.0826], ["N", "6c", 0, 0, 0.2376]], "relaxed_in": "r²SCAN", "starting_structure": "a calculated one from the Materials Project"}, "ground_state": {"method": "r²SCAN", "program": "dft", "energy_above_hull_meV_per_atom": 57, "magnetic_order": "none"}, "notes_on_the_results": {"notes": ["ε∞ is 3.38 and ε₀ is 9.98, and 1/ε∞ − 1/ε₀, as a mean over directions, is 0.196. The longitudinal polar modes that screen most lie between 72 and 121 meV.", "Electrons, at Γ: the conductivity mass is 0.39, and α uses ⟨√m⟩² = 0.39. Summed over the polar modes, α is 1.41, and with a mean phonon of 103 meV the length √(ħ/2mω) is 9.7 Å. The polaron is bound by 149 meV, and its mass is 0.51.", "Holes, at Γ: the conductivity mass is 1.9, and α uses ⟨√m⟩² = 2.0, over 4 bands. Summed over the polar modes, α is 3.19, and with a mean phonon of 103 meV the length √(ħ/2mω) is 4.3 Å. The polaron is bound by 344 meV, and its mass is 3.9. The bands' mixing, which is left out, would make the polaron heavier. By direction and band, the masses run from about 0.40 to 4.8 or more, so one mass stands for them only roughly. So heavy a carrier, with so short a length, may really be a small polaron, which this model doesn't describe."]}, "run_times": {"this_property": ["r²SCAN DFPT Γ-point phonons, permittivity and Born charges with their ground state (14 atoms, 4×4×4 k-mesh, further k-points of its own for the field's response): 13 s on 16 vCPUs (AMD EPYC).", "r²SCAN single point with band energies (14 atoms, 4×4×4 k-mesh, bands at 56 k-points): 10 s on 4 vCPUs (AMD EPYC).", "Together these used 4.1 vCPU-minutes."]}}